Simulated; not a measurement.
{"formula": "InMo3Se3", "space_group": "P6_3/m", "property": "optical response and colour of a metal", "method": {"name": "r²SCAN", "program": "dft", "known_error": "In our tests on 21 metals, its reflectance near 633 nm missed the measured one by 4 percentage points in the median, but by 19 to 28 in copper, TiN and AuAl₂, and in an earlier test by 38 in VN."}, "notes": ["The spectrum is that of independent particles, without local fields or spin–orbit coupling. The free electrons' damping isn't calculated, but taken as 0.1 eV. The transitions between bands are smeared by 0.1 eV, and their lifetimes, which would smooth peaks and dips, are left out.", "A reflectance is a flat surface's at normal incidence, and the colour is that of its mirror reflection in daylight. They and ε are means over polarisations. The film is free-standing and has that mean ε, and the sunlight is AM1.5G. The sphere is far smaller than the wavelength, and a value for a range is a mean over photon energy.", "The lowest plasmon is taken as the first energy at which ε₁ rises through zero with an ε₂ under 2, or under 5 if that zero is sharp. The strongest peak of energy loss can lie far higher."], "caution": "Some of these results are doubtful; see the notes after them.", "structure": {"cell": {"a": 9.049, "c": 4.494}, "sites": [["In", "2c", "1/3", "2/3", 0.25], ["Mo", "6h", 0.0324, 0.182, 0.25], ["Se", "6h", 0.3642, 0.2972, 0.25]], "relaxed_in": "r²SCAN", "starting_structure": "a calculated one from the Materials Project"}, "values": {"unscreened_plasma_energy_of_free_electrons_eV": 1.73, "least_unscreened_plasma_energy_over_polarisations_eV": 0.15, "polarisation_of_plasmon_and_onset": "along c", "lowest_plasmon_eV": 0.7, "interband_onset_eV": 1.79, "width_of_clear_window_above_plasmon_eV": 1.08, "reflectance_percent": {"450 nm": 46, "550 nm": 48, "633 nm": 44, "650 nm": 43}, "permittivity_at_633_nm": {"ε1": 23, "ε2": 6.0}, "interband_ε2": {"0.5 eV": 0.01, "0.75 eV": 0.08, "1 eV": 0.82, "1.25 eV": 0.81, "1.5 eV": 4.4, "2 eV": 7.2, "3 eV": 16, "5 eV": 15}, "colour_CIELAB": {"L*": 74, "a*": -2, "b*": 1, "C*": 3}, "sunlight_absorbed_by_an_opaque_piece_percent": 58, "daylight_through_a_10_nm_film_percent": 22, "width_of_hyperbolic_range_eV": 0.35, "absorption_of_a_small_sphere_in_water_um2_per_um3": {"400 to 700 nm": 6.0, "700 to 1350 nm": 0.89}, "mean_interband_ε2_from_800_to_2500_nm": 0.98}, "ground_state": {"method": "r²SCAN", "program": "dft", "energy_above_hull_meV_per_atom": 0, "magnetic_order": "none"}, "notes_on_the_results": {"notes": ["The free electrons' plasma energy is 1.73 eV (0.1 across c and 3.0 along c). The plasmon is given for light polarised along c, where the crystal conducts best. With the transitions between bands, the lowest plasmon lies at 0.70 eV, where that polarisation's ε₁ rises through zero and ε₂, with the free electrons' part, is 2.5. With such a loss a zero counts only if its width is under a fifth of its energy, and this one's width is 0.09 eV, which depends on the assumed damping. By axis, the lowest plasmons are: none under 8 eV across c and 0.70 eV along c.", "Up to 8 eV, the mean ε₂ of the transitions between bands has a local peak of 22 at 2.4 eV. For light polarised along c, the ε₂ of the transitions between bands first reaches 1 at 1.79 eV. It stays under 1 from the plasmon up to 1.79 eV, which is a clear window of 1.08 eV.", "At 633 nm, depending on the polarisation, it reflects 41% across c and 49% along c, a contrast of 7 points by the unrounded values.", "Between 0.5 and 5 eV, a small sphere of it in water absorbs with its most prominent peak at 0.65 eV, where its cross-section for each volume is 7.2 μm² per μm³ and ε is −3.2 + 3.2i for the polarisation that absorbs most. By 5 eV that cross-section has risen further, to 36. The sphere's plasmon needs ε₁ near −3.5 and a small ε₂.", "From 0.3 eV, the lowest energy that is looked at, to 0.65 eV the crystal is hyperbolic: ε₁ is negative for one polarisation and positive for another, and in both larger in size than ε₂. The loss matters least at 0.41 eV, where ε is 15 + 0.05i across c and −33 + 12i along c. Its upper end is set by the negative ε₁, and just beyond it ε is −2.6 + 3.1i along c.", "Its free electrons move almost only along one direction. Such a metal often opens a gap by a Peierls distortion, which needs a larger cell or less symmetry than the relaxation allows.", "The remaining notes are on the crystal's structure and ground state.", "The ground state's bands, in r²SCAN, touch or overlap only slightly, and that functional can close a real gap."]}, "run_times": {"this_property": ["r²SCAN single point with independent-particle optics (14 atoms, 128 k-points, 120 empty bands): 84 min on 4 vCPUs (AMD EPYC)."]}}